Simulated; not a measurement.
{"formula": "BaNb(PO4)2", "space_group": "C2/m", "property": "band gap", "method": {"name": "HSE06, without phonons or spin–orbit coupling", "program": "dft", "known_error": "In our one test on a magnet of a 4d or 5d metal HSE06's gap was about 2 eV wider than the measured one, and in 44 magnetic insulators of 3d metals it missed by 0.7 eV on average."}, "notes": ["Whether the gap is direct is judged in the zone of the magnetic cell, which is twice as large as the crystal's primitive cell and folds its bands.", "An atomic sphere holds only a third to three quarters of a 4d or 5d ion's spin.", "The remaining notes are on the crystal's structure and ground state.", "r²SCAN can choose the wrong magnetic order, or give one to a crystal that really has none."], "structure": {"cell": {"a": 8.402, "b": 5.304, "c": 7.913, "beta": 95.05}, "sites": [["Ba", "2a", 0, 0, 0], ["Nb", "2c", 0, 0, 0.5], ["P", "4i", 0.3668, 0, 0.7167], ["O", "4i", 0.2285, 0, 0.5732], ["O", "4i", 0.3106, 0, 0.8927], ["O", "8j", 0.0331, 0.2607, 0.3081]], "relaxed_in": "r²SCAN", "starting_structure": "a calculated one, made by putting other elements into a structure from the Materials Project or the Crystallography Open Database and relaxing it with the learned potential PET-OMat"}, "values": {"band_gap_eV": 2.29, "gap_type": "indirect", "least_direct_gap_eV": 2.36, "sizes_of_the_largest_moments_within_atomic_spheres_μB": {"Nb": 0.47}}, "ground_state": {"method": "r²SCAN", "program": "dft", "energy_above_hull_meV_per_atom": 13, "band_gap_eV": 0.92, "magnetic_order": "antiferromagnetic"}, "run_times": {"this_property": ["HSE06 single point with band energies (24 atoms, 32 k-points, bands at 3 k-points, spin-polarised): 87 s on 16 vCPUs (AMD EPYC)."]}}